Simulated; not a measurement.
{"formula": "CaPd(BO3)2", "space_group": "R-3", "property": "dielectric response", "method": {"name": "r²SCAN perturbation theory, at 0 K", "program": "dft", "known_error": "In our tests against measurements, in r²SCAN, electronic permittivities over 5, in transition metals' compounds, were typically 16% too high (12 crystals), and static ones under 20 in those compounds were 13% off (10, mostly measured at room temperature)."}, "notes": ["The indices and the reflectance, at normal incidence, hold well below the gap and above the vibrations, and the polarisability is by Clausius and Mossotti's relation. A single permittivity is a mean over directions, and the single index and the reflectance follow from the mean electronic permittivity. The principal indices are listed lowest first, and the birefringence is their spread.", "Tensors have x along a and y in the plane of a and b, and a Born tensor is that of the atom at its site's listed position, with a row for each direction of the field.", "The listed frequencies are harmonic, at Γ and transverse, with each degenerate set given once. Stability away from Γ wasn't calculated.", "The remaining notes are on the crystal's structure and ground state.", "In our tests on compounds of Rh, Ir, Pd, Pt or Au with oxygen or a halogen, the gap in r²SCAN was typically 30 to 50% narrower than HSE06's, which may itself be too wide."], "caution": "Some of these results are doubtful; see the notes after them.", "values": {"static_permittivity": 9.7, "electronic_permittivity": 5.11, "ionic_permittivity": 4.59, "refractive_index": 2.26, "principal_refractive_indices": [1.868, 2.433, 2.433], "birefringence": 0.565, "reflectance_below_the_gap": 0.149, "electronic_polarisability_Å3_per_formula_unit": 14.6, "static_permittivity_tensor": [[11.1, 0, 0], [0, 11.1, 0], [0, 0, 6.99]], "electronic_permittivity_tensor": [[5.92, 0, 0], [0, 5.92, 0], [0, 0, 3.49]], "born_charges_e": [{"site": "Ca", "mean": 2.79, "tensor": [[2.44, -0.22, 0], [0.22, 2.44, 0], [0, 0, 3.5]]}, {"site": "Pd", "mean": 3.16, "tensor": [[3.69, -0.13, 0], [0.13, 3.69, 0], [0, 0, 2.09]]}, {"site": "B", "mean": 2.41, "tensor": [[3.37, 1.4, 0], [-1.4, 3.37, 0], [0, 0, 0.48]]}, {"site": "O", "mean": -1.79, "tensor": [[-1.46, -0.05, 0.27], [0.76, -2.83, 0.62], [0.27, 0.25, -1.09]]}], "infrared_active_frequencies_cm-1": [178, 234, 263, 308, 451, 452, 661, 732, 950, 1206], "permittivity_that_each_adds": [1.6, 0.9, 0.05, 0.04, 0.12, 0.82, 0.1, 0.11, 0.0, 0.85], "other_optical_frequencies_cm-1": [227, 281, 409, 446, 641, 733, 932, 1269], "highest_polar_longitudinal_frequency_cm-1": 1336}, "structure": {"cell": {"a": 4.777, "c": 16.016}, "sites": [["Ca", "3a", 0, 0, 0], ["Pd", "3b", 0, 0, 0.5], ["B", "6c", 0, 0, 0.2341], ["O", "18f", 0.0274, 0.2999, 0.2393]], "relaxed_in": "r²SCAN", "starting_structure": "a calculated one from the Open Quantum Materials Database"}, "ground_state": {"method": "r²SCAN", "program": "dft", "energy_above_hull_meV_per_atom": 20, "magnetic_order": "none"}, "notes_on_the_results": {"notes": ["The k-mesh may be coarse for the vibrations. It wasn't refined further, since a small error in their forces would change the static permittivity by under 4%.", "Of the 4.59 that the ions add to the mean permittivity, 1.60 comes from the vibration at 178 cm⁻¹ (kinetic energy 58% Ca and 37% O), 0.90 from that at 234 cm⁻¹ (57% Ca and 42% O) and 0.85 from that at 1206 cm⁻¹ (73% B and 27% O). The polar vibrations' mean frequency, weighted by what each adds and taken over inverse squares, is 249 cm⁻¹.", "The lowest optical vibration's kinetic energy is 58% Ca and 37% O, and the highest one's 72% B and 28% O.", "The structure's symmetry forbids piezoelectricity."]}, "run_times": {"this_property": ["r²SCAN DFPT Γ-point phonons, permittivity and Born charges with their ground state (10 atoms, 196 k-points, further k-points of its own for the field's response): 26 s on 16 vCPUs (Intel Xeon)."]}}